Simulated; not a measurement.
{"formula": "Ca2CuPo4O10Cl2", "space_group": "P-1", "property": "Bader charges", "method": {"name": "r²SCAN+U (U = 3 eV on Cu), with Bader's analysis of the density", "program": "our DFT code", "known_error": "In our tests on over 100 crystals, our DFT code's and VASP's mean charges of an element differed by 0.01 e in the median, and by about 0.3 e at most, in perchlorates, where our DFT code's match a calculation with all the electrons."}, "notes": ["Sites are numbered by element in the order of the structure's list, and are given only where an element's atoms differ by 0.05 e or more.", "A Bader charge is not an oxidation state: in a salt it's usually smaller, and in an alloy it also counts how the atoms share the space.", "Our own script averages the atoms' charges, and gives any maximum of the density on a bond between two like atoms of a non-metal or metalloid to those atoms.", "The values leave out spin–orbit coupling.", "The remaining notes are on the crystal's structure and ground state.", "Nearly all the compounds of Po from which the hull is built are copies of like elements' compounds, so a missing competing phase is likelier than usual.", "In our tests on ten oxides and oxychlorides of divalent Cu, the gap in r²SCAN with a U missed measured ones by 0.4 eV on average, and was from 1.0 too narrow to 0.4 too wide.", "r²SCAN+U can choose the wrong magnetic order, or give one to a crystal that really has none."], "values": {"mean_charges_e": {"Ca": 1.65, "Cu": 1.18, "Po": 2.29, "Cl": -0.76, "O": -1.21}, "charges_of_unlike_sites_e": {"O1": -1.19, "O2": -1.23, "O3": -1.2, "O4": -1.2, "O5": -1.26}, "mean_basin_volumes_Å3": {"Ca": 12.2, "Cu": 10.0, "Po": 20.0, "Cl": 30.9, "O": 15.5}}, "structure": {"cell": {"a": 5.449, "b": 7.457, "c": 8.908, "alpha": 70.82, "beta": 77.97, "gamma": 78.63}, "sites": [["Ca", "2i", 0.1865, 0.0931, 0.595], ["Cu", "1a", 0, 0, 0], ["Po", "2i", 0.3712, 0.5894, 0.6516], ["Po", "2i", 0.3912, 0.1793, 0.1002], ["Cl", "2i", 0.1512, 0.5882, 0.1275], ["O", "2i", 0.0868, 0.0461, 0.1815], ["O", "2i", 0.1567, 0.806, 0.5311], ["O", "2i", 0.3236, 0.3933, 0.5279], ["O", "2i", 0.3413, 0.0589, 0.8814], ["O", "2i", 0.4634, 0.1672, 0.3229]], "relaxed_in": "r²SCAN+U (U = 3 eV on Cu)", "starting_structure": "a guess, made by putting other elements into another crystal's structure, with its cell estimated from like compounds, by learned potentials and a fit to DFT's volumes"}, "ground_state": {"method": "r²SCAN+U", "program": "our DFT code", "energy_above_hull_meV_per_atom": 0, "magnetic_order": "antiferromagnetic"}, "run_times": {"this_property": ["Our DFT code, r²SCAN+U single point with Bader charges (38 atoms, 60 k-points, spin-polarised): 3.3 min on 16 vCPUs (Intel Xeon)."]}}